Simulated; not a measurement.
{"formula": "K3Sr2PaS6", "space_group": "C2/m", "property": "band gap", "method": {"name": "HSE06, without phonons or spin–orbit coupling, but for the values that name the coupling", "program": "dft", "known_error": "In our three tests on gaps that end in an empty f level, HSE06 without spin–orbit coupling lay 0 to 1.1 eV above the measured optical gap."}, "notes": ["The change that spin–orbit coupling makes to the gap is from HSE06 made self-consistent with it.", "Coordinates of k are in the reciprocal axes of the conventional cell.", "The remaining notes are on the crystal's structure and ground state.", "Few compounds of Pa have been made, so a missing competing phase is likelier than usual."], "values": {"band_gap_eV": 3.45, "gap_type": "direct", "valence_top_at": "zone-boundary point k = (0, 1, 0.5)", "conduction_bottom_at": "zone-boundary point k = (0, 1, 0.5)", "least_direct_gap_eV": 3.45, "band_gap_with_spin_orbit_eV": 3.35, "least_direct_gap_with_spin_orbit_eV": 3.35}, "structure": {"cell": {"a": 7.319, "b": 12.659, "c": 7.633, "beta": 108.74}, "sites": [["K", "2a", 0, 0, 0], ["K", "4g", 0, 0.3279, 0], ["Sr", "4h", 0, 0.1662, 0.5], ["Pa", "2d", 0, 0.5, 0.5], ["S", "4i", 0.2699, 0, 0.7098], ["S", "8j", 0.2212, 0.3488, 0.7101]], "relaxed_in": "r²SCAN+rVV10", "starting_structure": "a calculated one from the Alexandria database"}, "ground_state": {"method": "r²SCAN+rVV10", "program": "dft", "energy_above_hull_meV_per_atom": 0, "band_gap_eV": 2.38, "band_gap_with_spin_orbit_eV": 2.26, "magnetic_order": "none"}, "notes_on_the_results": {"notes": ["The valence bands are as high at the zone-boundary point k = (0.5, 0.5, −0.5), to within 0.01 eV."]}, "run_times": {"this_property": ["HSE06 single point with band energies, 2 runs (12 atoms): 64 s (18 k-points, bands at 2 k-points) and 1.9 min (30 k-points, bands at 4 k-points) on 16 vCPUs (AMD EPYC).", "HSE06+SOC single point with band energies (12 atoms, 18 k-points, bands at 2 k-points): 8.7 min on 16 vCPUs (AMD EPYC).", "Together these used 3.1 vCPU-hours."]}}